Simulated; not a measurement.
{"subject": "Segregation of B as an interstitial to the coincidence interface of C54 TiSi2(001) with N-terminated wurtzite AlN(000-1)", "series": ["Guests as interstitials at the coincidence interface of C54 TiSi2(001) with N-terminated wurtzite AlN(000-1), in which the guest changes", "B as an interstitial at the interfaces of TiSi2 (C54), in which the other material or the faces that meet changes"], "method": "Plane-wave PAW r²SCAN, at a cutoff of 510 eV, with no spin–orbit coupling, zero-point energy or entropy. The periodic cell has 153 sites and one guest for every 0.79 nm² of the interface, 9.5 Å from its images. Its size is fixed, and its second interface, whose atoms are held, is 15.0 Å away across the TiSi2. The learned potential PET-MAD proposed forms at the interface from 66 starts. r²SCAN relaxed 6 of those forms, mostly the likeliest to be lowest. The perfect crystal, in a cell of 96 sites, was searched likewise. Throughout, the perfect crystal included, the guest is an added atom. It may prefer another sort of site, which isn't compared here. A guest beside a vacancy wasn't tried, and a large one may lie lower there. Nor was it tried on the sites of the AlN or inside that, where it may lie lower. Relaxations ran to 0.015 eV/Å, looser than the program's default, on 6 k-points with a Gaussian smearing of 0.25 eV. Each energy is a single point on 28 k-points, at a smearing of 0.15 eV, with a search for lower electronic states, extrapolated to no smearing. In those the program solves a few k-points and interpolates to the rest, which isn't its default, and the search's trials take a coarser mesh. The other cells' meshes are about as dense. The other methods are such single points on r²SCAN's lowest structures, scaled to their own volume of TiSi2: PBEsol (480 eV, lengths × 0.996) and RPBE (480 eV, lengths × 1.0114). Neighbours are an element's atoms up to 1.25 times as far as its nearest. A segregation energy is a form's energy less that of the guest's lowest form in the perfect crystal, so a negative one means that the interface binds it. Whether the guest would dissolve or precipitate isn't tested.", "known_errors": "In our tests on 6 cases at interfaces, twice the area moved the lowest segregation energy by 0.04 eV on average (8% of the mean size, and at most 0.11 eV), and the change in the work of separation by 0.07 eV on average (8% of the mean size, and at most 0.18 eV). Harder searches on other potentials found a form over 0.05 eV lower, in the bulk or at the interface, in none of 20 random cases, and on the faces in 4 of 20. None of those tests had a compound wire or SiO2. An added guest in a conducting compound has many forms. ", "lab_check": "Too few measurements could be compared to pass or fail our segregation energies at interfaces. Against the only one, a loosely measured enthalpy at Al's interface with Al₂O₃, r²SCAN bound the guest too weakly, by 57% of the measured size.", "clean_interface": {"method": "r²SCAN", "surface_cells_of_wire_and_partner": [4, 9], "angle_between_their_shortest_lattice_vectors_deg": 0.1, "wire_strain_percent": 0, "partner_principal_strains_percent": [2.5, 1.9], "wire_thickness_A": 15.0, "partner_thickness_A": 10.2, "wire_atoms_in_a_full_layer": 12, "wire_atoms_added_at_the_interface": -3, "wires_outer_layers": [{"atoms": 9, "spacing_from_the_partners_first_layer_A": 1.87}], "pairs_across_the_interface": {"Si-Al": {"shortest_A": 2.66, "within_2.78_A": {"pairs_per_nm2": 6.4, "mean_A": 2.73}}, "Si-N": {"shortest_A": 1.81, "within_2.18_A": {"pairs_per_nm2": 7.6, "mean_A": 1.86}}, "Ti-Al": {"shortest_A": 2.98, "within_3.37_A": {"pairs_per_nm2": 11.4, "mean_A": 3.1}}, "Ti-N": {"shortest_A": 2.06, "within_2.77_A": {"pairs_per_nm2": 3.8, "mean_A": 2.1}}}, "work_of_separation_J_m2": 3.67, "parted_face": "The faces keep the interface's own arrangement or number of atoms, so they aren't both perfect.", "work_of_adhesion_against_a_perfect_face_J_m2": 3.33, "work_of_parting_one_layer_within_the_wire_J_m2": 2.98, "found_by": "learned potentials' searches over translations and the number of the wire's formula units, with the lowest forms relaxed in r²SCAN. The orientation and termination were chosen, and the interface was kept sharp.", "antisites": "Unlike atoms of the wire have changed places beside the clean interface, so some may lie on the other element's sites. Sites here are named by their atoms in the clean cell. So a guest or vacancy in such an atom's place is really on the other sublattice, and its binding includes that antisite's removal, while the other element in its place restores the crystal's order."}, "in_the_perfect_crystal": [{"form": "interstitial", "r²SCAN": {"nearest_site_of_the_clean_cell_A": 1.68, "guest_to_neighbours_A": {"Si": [2.0, 2.0, 2.03, 2.03], "Ti": [2.49, 2.49, 2.62, 2.62, 3.06]}, "guest_Voronoi_volume_A3": 9.4, "largest_move_of_the_host_A": 0.32, "guest_Bader_charge_e": -2.35}}], "at_the_interface": [{"form": "interstitial, 1.9 Å from the plane", "such_places_per_nm2": 1.27, "r²SCAN": {"nearest_site_of_the_clean_cell_A": 1.64, "guest_to_neighbours_A": {"Si": [2.02, 2.02, 2.05, 2.06], "Ti": [2.66, 2.71]}, "guest_Voronoi_volume_A3": 12.0, "largest_move_of_the_host_A": 0.39, "guest_Bader_charge_e": -2.04, "segregation_energy_eV": -1.97}}, {"form": "interstitial, 1.8 Å from the plane", "such_places_per_nm2": 1.27, "r²SCAN": {"nearest_site_of_the_clean_cell_A": 1.4, "guest_to_neighbours_A": {"Si": [2.02, 2.03, 2.03, 2.05], "Ti": [2.62, 2.8]}, "guest_Voronoi_volume_A3": 11.9, "largest_move_of_the_host_A": 1.09, "guest_Bader_charge_e": -2.07, "segregation_energy_eV": -1.32}}, {"form": "interstitial, 1.8 Å from the plane", "such_places_per_nm2": 1.27, "r²SCAN": {"nearest_site_of_the_clean_cell_A": 1.39, "guest_to_neighbours_A": {"Si": [2.02, 2.03, 2.04, 2.04], "Ti": [2.66, 2.75]}, "guest_Voronoi_volume_A3": 11.9, "largest_move_of_the_host_A": 1.11, "guest_Bader_charge_e": -2.07, "segregation_energy_eV": -1.31}}, {"form": "interstitial, 1.9 Å from the plane", "such_places_per_nm2": 1.27, "r²SCAN": {"nearest_site_of_the_clean_cell_A": 1.84, "guest_to_neighbours_A": {"Si": [1.98, 2.11, 2.14], "Ti": [2.19, 2.2, 2.34]}, "guest_Voronoi_volume_A3": 10.4, "largest_move_of_the_host_A": 0.2, "guest_Bader_charge_e": -1.92, "segregation_energy_eV": -0.87}}, {"form": "interstitial, 1.7 Å from the plane", "such_places_per_nm2": 1.27, "r²SCAN": {"nearest_site_of_the_clean_cell_A": 1.37, "guest_to_neighbours_A": {"Si": [1.97, 1.98, 2.04, 2.2], "Ti": [2.23, 2.26]}, "guest_Voronoi_volume_A3": 10.7, "largest_move_of_the_host_A": 0.68, "guest_Bader_charge_e": -2.3, "segregation_energy_eV": -0.59}}, {"form": "interstitial, 1.7 Å from the plane", "such_places_per_nm2": 1.27, "r²SCAN": {"nearest_site_of_the_clean_cell_A": 1.33, "guest_to_neighbours_A": {"Si": [1.97, 1.98, 2.05, 2.22], "Ti": [2.22, 2.26]}, "guest_Voronoi_volume_A3": 10.9, "largest_move_of_the_host_A": 0.73, "guest_Bader_charge_e": -2.27, "segregation_energy_eV": -0.46}}], "lowest_form": {"segregation_energy_eV": {"r²SCAN": -1.97, "PBEsol": -1.78, "RPBE": -1.81}, "agreement": "The methods agree on the sign. In r²SCAN, PBEsol and RPBE the interface binds the guest. They span 0.19 eV, or 10% of the largest."}, "cohesion": {"method": "The cell is parted between its two materials by 13 Å of vacuum, with a dipole correction, and relaxed. The change in the work of separation is the guest's energy on the faces less that in its lowest form at the interface (Rice and Wang's measure), so a positive one strengthens it and a negative one embrittles it. This is ideal brittle parting, with no plasticity, and it matters only as far as the guest gathers there. r²SCAN relaxed 10 of the potential's forms on the faces. The two materials stay joined at the cell's second interface.", "lab_check": "This sort missed its lab check, of the sign of a guest's effect on adhesion. With the guest in the lowest form that counted on either face, r²SCAN (in some cases r²SCAN+rVV10) had the right sign in 12 of 13 cases where it lowers a measured adhesion, and in 6 of 11 where it raises one (3 of 11 before we found values on oxides' faces unsound, and stopped counting them). With the guest kept on the wire's face those were 9 of 13 and 9 of 11. Most of the measurements are loose, and a bare face can be far more reactive than a real one.", "doubts": ["Some of these results are doubtful; see the notes after them."], "with_the_guest_on_the_face_of_the_wire": {"form": "added, 0.8 Å beneath the outermost plane of the face of TiSi2", "r²SCAN": {"guest_to_neighbours_A": {"Si": [2.06, 2.06, 2.07, 2.07], "Ti": [2.72, 2.73]}, "guest_Voronoi_volume_A3": 14.3, "largest_move_of_the_host_A": 0.66, "guest_Bader_charge_e": -1.82, "change_in_work_function_eV": 0.23, "segregation_energy_eV": -1.11}, "change_in_work_of_separation_eV_per_guest": {"r²SCAN": 0.87, "PBEsol": 0.67, "RPBE": 0.69}, "at_this_coverage": {"r²SCAN": {"J_m2": 0.18, "percent_of_the_clean_work": 4.8}}, "agreement": "The methods agree on the sign. In r²SCAN, PBEsol and RPBE it raises the work of this parting, which isn't the easiest. They span 0.20 eV, or 23% of the largest."}, "with_the_guest_on_the_face_of_the_other_material": {"form": "added, 0.4 Å beyond the outermost plane of the face of AlN", "r²SCAN": {"guest_to_neighbours_A": {"N": [1.49, 1.55, 1.55]}, "largest_move_of_the_host_A": 0.49, "guest_Bader_charge_e": 2.14, "change_in_work_function_eV": 0.26, "segregation_energy_eV": -3.84}, "change_in_work_of_separation_eV_per_guest": {"r²SCAN": -1.87, "PBEsol": -2.58, "RPBE": -1.98}, "at_this_coverage": {"r²SCAN": {"J_m2": -0.38, "percent_of_the_clean_work": -10.4}}, "agreement": "The methods agree on the sign. In r²SCAN, PBEsol and RPBE it lowers the work of separation of the interface. They span 0.71 eV, or 28% of the largest."}, "notes_on_the_results": {"doubts": ["Relaxed again without the guest, the host of the form on the TiSi2 ends in another form, 0.15 eV below the clean parted cell in r²SCAN. The guest's energies there count from that host. If it takes that form only once the guest has gone, they're too high by as much.", "In r²SCAN, PBEsol and RPBE, on the faces, the cell without the guest is magnetic, and the guest can change its moments.", "In r²SCAN, on the faces, the final single point has forces of up to 0.31 eV/Å, so the form may lie somewhat lower.", "The clean TiSi2 parts more easily within itself, so this isn't where the joint would break, and its own atoms may also gain by staying on the other face.", "So its faces are metastable, and the value of a guest that disturbs them is unsure by up to about 1.1 eV."]}}, "structure": {"about": "The lowest form at the interface, relaxed in r²SCAN, in Å, from the guest outwards. The interface is normal to z.", "cell": [[9.515, 0.0, 0.0], [4.715, 8.265, 0.0], [1.303, 1.547, 25.13]], "atoms": "B 0.00 0.00 0.00; Si 0.14 1.63 -1.19; Si -0.19 -1.61 -1.21; Si -1.62 0.57 1.12; Si 1.62 -0.61 1.12; Ti 2.41 0.14 -1.13; Ti -2.46 -0.10 -1.13; Si 0.66 -2.91 1.00; Si -0.69 2.93 1.01; N 1.55 -0.05 2.83; N -1.59 0.04 2.85; Al -0.04 -0.95 3.37; Si 1.11 0.65 -3.32; Si -1.16 -0.63 -3.33; Si 2.32 -2.67 -1.39; Si -2.38 2.70 -1.38; Si 2.34 2.88 -1.14; Si -2.38 -2.85 -1.12; N 0.01 -2.77 2.74; N -0.05 2.79 2.76; Al 1.53 1.84 3.26; Ti 1.12 -2.06 -3.41; Ti -1.16 2.08 -3.40; Al -1.64 1.89 3.42; Ti 3.27 -2.62 0.84; Ti -0.01 -4.18 -1.16; Si 3.61 2.38 0.87; Si -3.64 -2.35 0.88; Al -3.19 -0.91 3.35; Al 3.20 -0.94 3.42; Ti 4.73 0.01 0.85; Si 3.55 -0.66 -3.33; N 3.10 2.74 2.66; N -3.14 -2.72 2.67; Si -3.59 0.68 -3.34; Si 1.19 3.50 -3.34; Si -1.24 -3.48 -3.35; Al -1.59 -3.69 3.22; N 3.22 -2.75 2.95; Si 4.85 1.42 -1.23; Si -4.89 -1.40 -1.23; Al 1.64 -3.68 3.37; Ti 3.53 2.10 -3.32; Ti -3.58 -2.07 -3.31; N -0.03 -0.93 5.25; N 4.74 -0.01 2.92; Si 1.21 -0.64 -5.50; Si -1.25 0.66 -5.51; N 1.55 1.84 5.18; N -1.60 1.84 5.30; Ti 1.16 2.07 -5.46; Ti -1.19 -2.05 -5.48; Al 1.57 0.00 5.79; Al -1.61 0.00 5.81; Al 4.71 1.82 3.34; N -3.18 -0.93 5.25; N 3.15 -0.91 5.30; Ti -4.76 -4.07 -1.15; Al -0.02 -2.77 5.79; Al -0.01 2.78 5.80; Si 3.51 0.70 -5.46; N -1.60 -3.67 5.16; Si -3.54 -0.68 -5.47; Si -1.20 3.47 -5.49; N 1.58 -3.65 5.27; Si 1.15 -3.46 -5.51; Ti 6.21 2.63 0.86; Al -4.72 -3.64 3.35; Ti -3.59 2.06 -5.50; Al 3.13 2.77 5.77; Al 3.18 -2.75 5.81; Al -3.16 -2.75 5.83; N 4.69 1.84 5.26; Si -3.59 -3.44 -5.46; Si 3.56 3.46 -5.48; N 6.28 2.75 2.97; Al 4.74 0.00 5.81; Ti -0.01 0.00 -7.63; Si 5.92 3.46 -3.39; Si -5.96 -3.45 -3.38; N 1.57 0.00 7.68; N -1.62 0.00 7.69; N -4.72 -3.67 5.25; Si -0.06 2.71 -7.57; Si 2.33 -1.38 -7.61; Si 2.39 1.40 -7.60; Si 0.03 -2.71 -7.64; Si -2.36 1.37 -7.64; Si -2.43 -1.37 -7.64; N -0.02 -2.77 7.68; N -0.02 2.78 7.68; Al -0.02 -0.92 8.20; Ti -5.96 -2.04 -5.47; Al -1.63 1.85 8.17; Al 1.56 1.85 8.20; N 3.13 2.78 7.67; N -3.18 -2.74 7.74; N 3.18 -2.75 7.74; Al 3.15 -0.91 8.30; Al -3.19 -0.91 8.31; Ti -2.38 -4.12 -7.60; Al 6.28 2.77 5.77; Ti -4.78 0.02 -7.59; N 4.74 0.00 7.73; Si -4.73 -2.71 -7.56; Si 4.69 2.76 -7.61; Al -0.04 4.59 8.32; Al 4.72 1.85 8.23; Si 0.02 1.40 -9.76; Si -0.07 -1.38 -9.81; Al 3.12 4.59 8.28; Ti 2.36 0.01 -9.75; N -0.03 -0.92 10.06; Ti -2.38 0.00 -9.86; N 6.29 2.77 7.67; N -1.64 1.86 10.04; N 1.55 1.84 10.05; Si 2.30 2.75 -9.72; Si 2.39 -2.73 -9.71; Si -2.44 2.74 -9.72; Si -2.32 -2.73 -9.75; Ti 0.00 -4.13 -9.76; N 3.14 -0.90 10.27; N -3.19 -0.90 10.26; Al -1.52 0.07 10.69; Al 1.48 0.05 10.70; Si -4.78 -1.39 -9.70; Si 4.78 1.40 -9.74; Al -0.03 2.65 10.69; Al 0.00 -2.72 10.72; Ti -7.12 -4.13 -7.60; N -0.06 4.58 10.28; N 4.72 1.86 10.13; Al 6.29 4.59 8.24; Al 3.12 2.73 10.71; Ti -4.74 -4.13 -9.61; Al 3.13 -2.76 10.81; N 3.12 4.59 10.19; Al -3.16 -2.75 10.85; Al 4.74 0.06 10.80; Si 1.23 0.76 -11.95; Ti -1.22 2.13 -11.83; Ti 1.24 -2.08 -11.88; Si -1.24 -0.64 -12.24; Si 3.56 -0.81 -11.84; Ti 3.53 2.10 -11.81; Si -1.26 -3.52 -11.96; Ti -3.61 -2.07 -11.82; Si -3.77 0.73 -11.95; Al 6.34 2.75 10.66; N 6.28 4.59 10.15; Si 1.35 -4.72 -11.84; Si -3.66 -4.74 -11.81; Si -5.88 -3.45 -11.70"}, "run_times": ["relaxations with the learned potential PET-MAD, which propose the guest's sites, 4 runs (96 to 153 atoms): 104 to 427 s each on 16 vCPUs (AMD EPYC).", "r²SCAN relaxation, 14 runs (96 to 154 atoms): 71 to 1,065 s each on 8 vCPUs (AMD EPYC, AMD EPYC 9755, Intel Xeon).", "r²SCAN single point, with a search for lower electronic states, in the DFT code, 2 runs (96 to 97 atoms): 318 to 448 s each on 8 vCPUs (AMD EPYC, Intel Xeon).", "PBEsol stresses of the perfect crystal, for its lattice, in the DFT code (6 atoms): 76 s on 16 vCPUs (AMD EPYC).", "PBEsol single point, with a search for lower electronic states, in the DFT code, 2 runs (96 to 97 atoms): 155 to 182 s each on 8 vCPUs (AMD EPYC).", "RPBE stresses of the perfect crystal, for its lattice, in the DFT code (6 atoms): 59 s on 16 vCPUs (AMD EPYC).", "RPBE single point, with a search for lower electronic states, in the DFT code, 2 runs (96 to 97 atoms): 148 to 215 s each on 8 vCPUs (AMD EPYC).", "r²SCAN single point, with a search for lower electronic states, in the DFT code, 6 runs (153 to 154 atoms): 48 to 211 s each on one H100.", "r²SCAN single point, with a search for lower electronic states, in the DFT code, 6 runs (154 atoms): 456 to 1,716 s each on 16 vCPUs (AMD EPYC, Intel Xeon).", "PBEsol single point, with a search for lower electronic states, in the DFT code (154 atoms): 262 s on 16 vCPUs (Intel Xeon).", "PBEsol single point, with a search for lower electronic states, in the DFT code, 6 runs (153 to 154 atoms): 33 to 124 s each on one H100.", "RPBE single point, with a search for lower electronic states, in the DFT code (154 atoms): 346 s on 16 vCPUs (Intel Xeon 6975P-C).", "RPBE single point, with a search for lower electronic states, in the DFT code, 6 runs (153 to 154 atoms): 29 to 102 s each on one H100.", "r²SCAN relaxation, 14 runs (153 to 154 atoms): 33 to 81 s each on one H100.", "r²SCAN relaxation, 6 runs (153 to 154 atoms): 747 to 2,585 s each on 16 vCPUs (AMD EPYC, AMD EPYC 9755, Intel Xeon)."]}